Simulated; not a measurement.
{"material": "amorphous Zr₆₇Hf₃₃ oxide", "nominal_atomic_percent": {"Hf": 11.0, "O": 66.67, "Zr": 22.33}, "how_its_cells_were_made": "The learned potential PET-MAD-S 1.6 cooled 6 melts of about 100 atoms (starting temperature 4200 to 4500 K) at 93 to 99 K/ps, with its pressure corrected to DFT's, to 45% of their starting temperature, and then to 300 K in a few ps. VASP, in r²SCAN+rVV10 without spin, then relaxed each glass's atoms and volume at 0 K. Springs kept the hot anions from pairing. So fast a quench leaves more disorder than a real glass has, and the composition may really crystallise or unmix.", "cells": 6, "density": {"method": "The volume that VASP's r²SCAN+rVV10 gave after the learned potential's quench.", "known_error": "It was 4% from the measured density (root mean square) in 45 oxide glasses and dense films.", "g_per_cm3": 6.86}, "thermal_conductivity": {"method": "Calculated by the harmonic theory of Allen and Feldman, in r²SCAN+rVV10 without spin, by our plane-wave PAW DFT code. That relaxed each cell's atoms again at its volume, to 0.003 eV/Å, and found its force constants by perturbation theory, at 500 eV and Γ. They were interpolated to 4×4×4 wavevectors, with the long-ranged forces of the Born charges. A mode's diffusivity sums its couplings to the others by the heat flux, and we gave that sum's delta function a Gaussian's standard deviation of 1.1 to 1.2 meV, which is four spacings of the lower half of the modes. The modes have Bose–Einstein statistics, and the structure is frozen at every temperature. Anharmonicity, the long free paths of sound waves, any electrons' heat and a film's interfaces are left out.", "known_error": "It usually reads low, and it failed its check on films. For about 55 bulk oxide glasses at room temperature, it gave a median 0.8 of the measured value, and 0.65 to 1.1 for eight in ten. About a quarter of those were measured as diffusivities, which we multiplied by our own heat capacities. For 19 oxide and nitride films the median was 0.8 too, but that range was 0.5 to 1.6, and it predicted the changes between one laboratory's films no better than assuming none. In–Zn and In–Ga–Zn oxides read 0.45 to 0.75, and no oxide of Hf or Zr could be checked. Other temperatures are nearly unchecked, and the cold values can be much lower still, as Si₃N₄'s was at 100 K.", "numerical_tests": "In tests on three to fourteen oxide cells each, other k-points, a higher cutoff or HSE06 moved the value at 300 K by under 2%. Twice the atoms moved Al₂O₃'s by 2%, and SiO₂'s by −1 ± 8%. VASP's force constants, with our own sum, agreed within 3% in two cells.", "cautions": ["Some of these results are doubtful; see the notes after them."], "at_300_k_w_per_m_k": 0.975, "its_standard_error_over_the_cells": 0.01, "by_cell_at_300_k_w_per_m_k": {"1": 0.969, "2": 0.979, "3": 0.931, "4": 0.999, "5": 1.0, "6": 0.975}, "thermal_diffusivity_at_300_k_mm2_per_s": 0.381, "by_temperature_w_per_m_k": {"100 K": 0.462, "150 K": 0.658, "200 K": 0.802, "250 K": 0.904, "300 K": 0.975, "400 K": 1.06, "500 K": 1.11, "600 K": 1.14}, "notes_on_the_results": {"cautions": ["In cells 1 and 6, some interpolated modes away from Γ are imaginary, and are left out."]}}, "minimum_thermal_conductivity": {"method": "Cahill and Pohl's formula, for comparison, with the speeds of sound from Voigt's averages of VASP's r²SCAN+rVV10 elastic constants. For those a learned potential proposed how the ions follow a strain.", "known_error": "For about 75 oxides and nitrides, the value at 300 K was a median 1.0 times the measured one, and 0.7 to 1.6 for eight in ten. Such cells' Young's moduli average about a fifth under the measured ones, so the speeds are probably a tenth low.", "longitudinal_and_transverse_speeds_km_per_s": [5.48, 2.77], "at_300_k_w_per_m_k": 1.0, "at_high_temperature_w_per_m_k": 1.2}, "thermodynamics": {"method": "Our harmonic sums over the same r²SCAN+rVV10 modes of our DFT code, at constant volume.", "known_error": "They weren't checked against measurements. They leave out anharmonicity, expansion, the glass transition and the configurational entropy.", "heat_capacity_j_per_g_k": {"100 K": 0.146, "150 K": 0.228, "200 K": 0.292, "250 K": 0.339, "300 K": 0.373, "400 K": 0.416, "500 K": 0.44, "600 K": 0.455}, "vibrational_entropy_at_300_k_j_per_k_and_mole_of_atoms": 19.2, "zero_point_energy_mev_per_atom": 68.1}, "vibrations": {"method": "Our sums over the same harmonic r²SCAN+rVV10 modes and Allen–Feldman diffusivities of our DFT code, with the cells pooled. A participation ratio is 1 where all atoms share a mode's energy equally.", "known_error": "They weren't checked against measurements. In four cells of various glasses, VASP's wavenumbers agreed within about 5 cm⁻¹ (root mean square). So small a cell describes the lowest band poorly, and overstates a localised mode's participation ratio.", "columns": ["per cent of the modes", "their mean diffusivity in mm²/s", "per cent of the conductivity at 300 K", "their mean participation ratio at Γ", "per cent of the infrared intensity at Γ, by the Born charges of every cell"], "by_wavenumber_per_cm": {"0 to 50": [1.3, 1.086, 4.8, 0.12, 0.2], "50 to 100": [6.0, 0.578, 11.9, 0.24, 0.7], "100 to 150": [9.1, 0.458, 13.9, 0.27, 1.5], "150 to 200": [8.8, 0.432, 12.4, 0.36, 3.5], "200 to 250": [8.7, 0.369, 10.1, 0.4, 7.2], "250 to 300": [8.7, 0.336, 8.8, 0.43, 11.4], "300 to 350": [8.1, 0.323, 7.5, 0.42, 17.9], "350 to 400": [7.7, 0.328, 6.7, 0.41, 13.9], "400 to 450": [7.4, 0.328, 6.0, 0.39, 12.8], "450 to 500": [7.6, 0.321, 5.6, 0.37, 10.7], "500 to 550": [6.6, 0.295, 4.1, 0.33, 7.5], "550 to 600": [5.6, 0.287, 3.1, 0.3, 4.9], "600 to 650": [3.7, 0.256, 1.6, 0.27, 3.0], "650 to 700": [3.5, 0.271, 1.5, 0.29, 1.3], "700 to 750": [3.4, 0.283, 1.3, 0.23, 1.5], "750 to 800": [2.7, 0.173, 0.6, 0.15, 1.1], "800 to 850": [0.9, 0.094, 0.1, 0.06, 0.6], "850 to 900": [0.2, 0.064, 0.0, 0.02, 0.2]}}, "dielectric_response": {"method": "Perturbation theory in r²SCAN+rVV10 by our DFT code, on a shifted 2×2×2 mesh, with the ions' part from the harmonic modes at Γ. One soft mode can dominate that part in a cell, so these are medians over every cell.", "known_error": "These weren't themselves checked against measurements. In 356 oxide cells both constants were a median 2% above those of a method in VASP, whose static constant erred by about 25% against measured oxides. That one was 1.6 to 1.8 times too high for five of nine films with much La or Zr, and only 0.4 to 0.6 of the four highest measured constants, those of Nb₂O₅, SrTa₂O₆, LaLuO₃ and a bismuth borate.", "electronic_dielectric_constant": 4.68, "static_dielectric_constant": 23.2, "mean_born_charges_e": {"Hf": 5.07, "O": -2.57, "Zr": 5.17}}, "run_times": ["r²SCAN+rVV10 relaxation, perturbation theory with a field and Allen–Feldman sums in our DFT code, 6 runs (99 to 102 atoms): 632 to 737 s each on 16 vCPUs (AMD EPYC)."]}